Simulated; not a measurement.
{"formula": "CaGa6Al2", "space_group": "Immm", "property": "electric field gradients and quadrupole couplings", "method": {"name": "r²SCAN", "program": "dft", "known_error": "In our tests on 74 crystals, 83 quadrupole couplings of various elements lay typically 10% from the measured ones, and within 25% four times in five, though small ones can be far off."}, "notes": ["The gradients are for atoms at rest. Vzz is the tensor's principal value of largest size. A coupling is the size of eQVzz/h, for the isotope's tabulated quadrupole moment Q (Stone, IAEA, INDC(NDS)-0833, 2021). A site's number counts its element's sites in the structure's order."], "caution": "Some of these results are doubtful; see the notes after them.", "values": {"sites": {"Ca": {"Vzz_1e21_V_per_m2": 1.56, "asymmetry": 0.04, "isotope": "43Ca", "quadrupole_coupling_size_MHz": 1.54, "highest_NQR_line_MHz": 0.33}, "Ga1": {"Vzz_1e21_V_per_m2": -0.85, "asymmetry": 0.18, "isotope": "69Ga", "quadrupole_coupling_size_MHz": 3.51, "highest_NQR_line_MHz": 1.76}, "Ga2": {"Vzz_1e21_V_per_m2": -2.24, "asymmetry": 0.07, "isotope": "69Ga", "quadrupole_coupling_size_MHz": 9.25, "highest_NQR_line_MHz": 4.63}, "Al": {"Vzz_1e21_V_per_m2": -1.01, "asymmetry": 0.07, "Vzz_axis": "along c (towards a neighbouring Al)", "isotope": "27Al", "quadrupole_coupling_size_MHz": 3.6, "highest_NQR_line_MHz": 1.08}}}, "structure": {"cell": {"a": 4.025, "b": 7.224, "c": 12.076}, "sites": [["Ca", "2a", 0, 0, 0], ["Ga", "4h", 0, 0.1794, 0.5], ["Ga", "8l", 0, 0.3161, 0.3037], ["Al", "4j", 0.5, 0, 0.3866]], "relaxed_in": "r²SCAN", "starting_structure": "a calculated one from the Alexandria database"}, "ground_state": {"method": "r²SCAN", "program": "dft", "energy_above_hull_meV_per_atom": 105, "magnetic_order": "none"}, "notes_on_the_results": {"notes": ["By Löwdin's projections, Al's p orbital along the axis of Vzz holds 0.61 electrons, and the two across it 0.56 each on average. These counts move charge from anions to cations, so they compare only between sites with like neighbours, and to about 0.03 electron. In our tests an imbalance of under 0.2 electron followed the gradient poorly.", "At Ca, Ga1 and Ga2, a coarser mesh of k-points may change the gradient by up to a quarter, or by 0.04 × 10²¹ V/m² where it is small."]}, "run_times": {"this_property": ["r²SCAN single point with electric field gradients, 2 runs (9 atoms): 9 s (1,080 k-points) and 10 s (2,304 k-points) on 16 vCPUs.", "r²SCAN single point (9 atoms, 480 k-points): 36 s on 4 vCPUs (Intel Xeon).", "Together these used 7.5 vCPU-minutes."]}}